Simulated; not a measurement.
{"formula": "BaMnGa3", "space_group": "Pm-3m", "property": "altermagnetism and spin splitting", "method": {"name": "r²SCAN", "program": "dft", "known_error": "Its classing of a given order agreed with a second analysis for all 137 antiferromagnets in our tests, so it is as sure as the calculated order and structure."}, "notes": ["The remaining notes are on the crystal's structure and ground state.", "r²SCAN can give a metal moments that are too large, or that the real one lacks, and can choose the wrong order."], "structure": {"cell": {"a": 4.821}, "sites": [["Ba", "1a", 0, 0, 0], ["Mn", "1b", 0.5, 0.5, 0.5], ["Ga", "3c", 0, 0.5, 0.5]], "relaxed_in": "r²SCAN", "starting_structure": "a calculated one from the Alexandria database"}, "values": {"is_altermagnet": false, "largest_spin_moment_within_a_sphere_μB": 2.5}, "ground_state": {"method": "r²SCAN", "program": "dft", "energy_above_hull_meV_per_atom": 81, "magnetic_order": "antiferromagnetic"}, "notes_on_the_results": {"notes": ["In the calculated order, spins are opposed in all of the Mn–Mn pairs at 4.82 Å. The real crystal's pattern can be another.", "It isn't an altermagnet, since a translation takes one spin's atoms to the other's, which makes the two spins' bands the same at every k-point. None of the orders that were searched is one."]}}